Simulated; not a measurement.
{"formula": "Na2Mg(CO3)2", "space_group": "R-3", "property": "electronic permittivity and Born charges", "method": {"name": "HSE06 perturbation theory, with the ions held, on the structure from r²SCAN", "program": "dft", "known_error": "In our tests of HSE06 on 19 crystals without moments, the electronic permittivity was typically 2% from the measured one, and at worst 35% too low."}, "notes": ["The indices and the reflectance, at normal incidence, hold well below the gap and above the vibrations, and the polarisability is by Clausius and Mossotti's relation. A single permittivity is a mean over directions, and the single index and the reflectance follow from the mean electronic permittivity. The principal indices are listed lowest first, and the birefringence is their spread.", "Tensors have x along a and y in the plane of a and b, and a Born tensor is that of the atom at its site's listed position, with a row for each direction of the field.", "The structure's stability wasn't tested in HSE06.", "The remaining notes are on the crystal's structure and ground state.", "The gap in r²SCAN is typically 20 to 30% too narrow, by our tests."], "values": {"electronic_permittivity": 2.38, "refractive_index": 1.54, "principal_refractive_indices": [1.442, 1.589, 1.589], "birefringence": 0.147, "reflectance_below_the_gap": 0.045, "electronic_polarisability_Å3_per_formula_unit": 8.55, "electronic_permittivity_tensor": [[2.52, 0, 0], [0, 2.52, 0], [0, 0, 2.08]], "born_charges_e": [{"site": "Na", "mean": 1.12, "tensor": [[1.12, 0, 0], [0, 1.12, 0], [0, 0, 1.11]]}, {"site": "Mg", "mean": 2.29, "tensor": [[2.43, -0.23, 0], [0.23, 2.43, 0], [0, 0, 1.99]]}, {"site": "C", "mean": 2.14, "tensor": [[2.96, 0.09, 0], [-0.09, 2.96, 0], [0, 0, 0.49]]}, {"site": "O", "mean": -1.47, "tensor": [[-1.82, -0.69, 0.08], [-0.7, -1.71, 0.01], [0.07, 0.02, -0.87]]}]}, "measured": ["The measured refractive index is 1.45, for light polarised along c (quoted by Swanson et al., NBS Monograph 25, Section 11, 1974).", "The measured refractive index is 1.605, for light polarised in the basal plane (quoted by Swanson et al., NBS Monograph 25, Section 11, 1974).", "An index that is measured with visible or near-infrared light lies above its long-wavelength limit, and the more so the nearer the light is to the gap.", "Measured: refractive index 1.4502 (eitelite, at 589 nm, along c).", "Measured: refractive index 1.594 (at 589 nm, in the basal plane)."], "structure": {"cell": {"a": 4.929, "c": 16.25}, "sites": [["Na", "6c", 0, 0, 0.1979], ["Mg", "3a", 0, 0, 0], ["C", "6c", 0, 0, 0.4097], ["O", "18f", 0.0432, 0.451, 0.2556]], "relaxed_in": "r²SCAN", "starting_structure": "a measured one from the Crystallography Open Database"}, "ground_state": {"method": "r²SCAN", "program": "dft", "energy_above_hull_meV_per_atom": 0, "magnetic_order": "none"}, "run_times": {"this_property": ["HSE06 single point (11 atoms, 25 k-points): 6 s on 16 vCPUs (AMD EPYC).", "HSE06 DFPT permittivity and Born charges with their ground state (11 atoms, 25 k-points, further k-points of its own for the field's response): 20 s on 16 vCPUs (AMD EPYC).", "Together these used 6.9 vCPU-minutes."]}}